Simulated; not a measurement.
{"material": "amorphous Al₄₉Si₃₂P₁₉ oxide", "family": "silicate glasses and oxynitrides", "design": {"base": "Al", "second": "P", "second_percent": 19, "third": "Si", "third_percent": 32, "fourth": null, "fourth_percent": 0, "nitrogen": 0}, "nominal_atomic_percent": {"Al": 17.19, "O": 64.91, "P": 6.67, "Si": 11.23}, "method": "The learned potential PET-MAD-S 1.6 cooled 6 melts of about 101 atoms (starting temperature 3800 to 4300 K) at 84 to 95 K/ps, with its pressure corrected to DFT's, to 45% of their starting temperature, and then to 300 K in a few ps. r²SCAN+rVV10 then relaxed each glass's atoms and volume at 0 K. Springs kept the hot anions from pairing. So fast a quench leaves more disorder than a real glass has, and the composition may really crystallise or unmix. VASP then calculated the cells in r²SCAN+rVV10 at one k-point, without spin. A cell counts as relaxed if no force is over 0.15 eV/Å. A learned potential proposes how the ions follow a strain or a field, and directions in which it slides are pinned. That can leave one cell's modulus a fifth too high. The moduli are Voigt's averages, an upper bound. Neighbours are counted within 1.32 times the cation's usual distance to its three nearest anions, and their means are over the cations. The mean bond length averages each kind of bond's median. The formation energy is from the elements' crystals and molecules, whose runs had their own cutoff and k-meshes, with no correction. The electrons' responses are plain r²SCAN's. The spectrum is of independent electrons on a finer mesh, with the empty bands raised by HSE06's shift. Tauc's line is fitted where α is 30,000 to 200,000 per cm, and no gap is given where it ends well below the cells' lowest transitions. The index is at 633 nm, from ε∞ in a finite field, with that spectrum's dispersion.", "check_against_measurements": {"summary": "Against measurements on dense films and bulk glasses of oxides and oxynitrides, this method's mean error, and its root-mean-square error in a change, were: density 1% low and 5% (45 cases); Young's modulus 18% low and 21% (29 cases); index 1% high and 3% (34 cases); dielectric constant κ 3% low and 37% (76 cases); Tauc gap 13% low and 23% (31 cases, and 1 with no value). Over amorphous materials of all sorts, they were 1% high and 2% for 50 bond lengths, and 1% high and 13% for 53 coordination numbers. No formation energy or thermal conductivity was compared.", "properties": {"density": {"bar": "met", "least_change_taken_as_resolved": "12%"}, "Young's modulus": {"bar": "missed, with an error in a change of 21% (23% among films), against a bar of 11% and 64% for predicting no change", "least_change_taken_as_resolved": "26%"}, "refractive index": {"bar": "missed, with an error in a change of 4.1% among films, against a bar of 3.5% and 19% for predicting no change", "least_change_taken_as_resolved": "7%"}, "dielectric constant κ": {"bar": "missed, with an error in a change of 37% (45% among films), against a bar of 15% and 90% for predicting no change", "least_change_taken_as_resolved": "57%"}, "Tauc gap": {"bar": "missed, with an error in a change of 23%, against a bar of 9% and 39% for predicting no change", "least_change_taken_as_resolved": "26%"}, "mean bond length": {"bar": "missed, with an error in a change of 2.7% among films, against a bar of 2% and 22% for predicting no change", "least_change_taken_as_resolved": "4%"}, "mean coordination number": {"bar": "missed, with an error in a change of 13% (15% among films), against a bar of 10% and 69% for predicting no change", "least_change_taken_as_resolved": "17%"}}}, "density_g_per_cm3": {"mean": 2.547, "standard_error": 0.036, "cells": 6}, "youngs_modulus_gpa": {"mean": 85.267, "standard_error": 2.231, "cells": 6}, "refractive_index": {"mean": 1.537, "standard_error": 0.01, "cells": 4}, "static_dielectric_constant": {"mean": 5.464, "standard_error": 0.372, "cells": 4}, "tauc_gap_ev": {"mean": 6.756, "standard_error": 0.059, "cells": 4}, "mean_coordination": {"mean": 4.151, "standard_error": 0.024, "cells": 6}, "mean_bond_length_angstrom": {"mean": 1.686, "standard_error": 0.002, "cells": 6}, "formation_energy_ev_per_atom": {"mean": -2.95, "standard_error": 0.007, "cells": 6}, "reuss_lower_bound_on_youngs_modulus_gpa": 76.267, "neighbours": {"Al": {"O": {"number": 4.298, "median_distance_angstrom": 1.783}}, "O": {"Al": {"number": 1.14, "median_distance_angstrom": 1.783}, "P": {"number": 0.408, "median_distance_angstrom": 1.525}, "Si": {"number": 0.696, "median_distance_angstrom": 1.621}}, "P": {"O": {"number": 4.0, "median_distance_angstrom": 1.525}}, "Si": {"O": {"number": 4.015, "median_distance_angstrom": 1.621}}}, "spectrum": {"note": "Near and below the gap it includes the defect states that so fast a quench leaves.", "photon_energy_ev": [5.8, 6.3, 6.8, 7.3, 7.8, 8.3, 8.8, 9.3, 9.8], "epsilon_2": [0.003, 0.016, 0.043, 0.086, 0.157, 0.298, 0.487, 0.703, 0.967]}, "notes_on_the_results": {"remarks": ["HSE06's highest filled and lowest empty levels at Γ, which may be a defect's, lie 5.84, 5.73, 5.97, 6.09 eV apart in the cells. It puts the six levels on each side of the gap 1.14 eV further apart, on average, than r²SCAN does.", "Tauc's line is fitted to the cells' mean r²SCAN spectrum of independent electrons, raised by that much, where α is 30,000 to 200,000 cm⁻¹. α first reaches 10,000 cm⁻¹ at 6.90 eV and 100,000 cm⁻¹ at 8.65 eV.", "The cells' own indices are 1.516, 1.542, 1.526, 1.563, and those cells' mean density is 2.566 g/cm³."]}, "run_times": ["melt and quench on the learned potential PET-MAD-S 1.6 (with VASP's single points, to correct its pressure), 6 runs (100 to 102 atoms): 4,666 to 7,770 s each on 4 vCPUs (AMD EPYC).", "r²SCAN+rVV10 relaxation in VASP, 6 runs (100 to 102 atoms): 278 to 462 s each on 16 vCPUs (AMD EPYC, Intel Xeon).", "r²SCAN response to a field in VASP, 4 runs (100 to 102 atoms): 704 to 1,426 s each on 16 vCPUs (AMD EPYC, Intel Xeon).", "r²SCAN response to a field in VASP (again, by damped steps, as the Born charges had missed their sum rule), 3 runs (100 atoms): 2,032 to 2,196 s each on 16 vCPUs (AMD EPYC).", "r²SCAN+rVV10 force constants in VASP, 4 runs (100 to 102 atoms): 423 to 624 s each on 16 vCPUs (AMD EPYC, Intel Xeon).", "r²SCAN+rVV10 elastic constants in VASP, 6 runs (100 to 102 atoms): 629 to 1,201 s each on 16 vCPUs (AMD EPYC, Intel Xeon).", "HSE06 levels in VASP, 4 runs (100 to 102 atoms): 85 to 189 s each on 16 vCPUs (AMD EPYC).", "r²SCAN optical spectrum in VASP, 4 runs (100 to 102 atoms): 405 to 799 s each on 16 vCPUs (AMD EPYC, Intel Xeon)."]}